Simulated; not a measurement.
{"formula": "MgSnO3", "space_group": "R3c", "property": "point defect", "of": {"defect": "Sb on Sn's site"}, "method": {"name": "r²SCAN supercell at one k-point, searched from several starting structures in PBEsol, relaxed in VASP, given its energies by single points in our DFT code, corrected for its size, and set against HSE06's band edges", "program": "VASP 6.6.1 for the supercells' structures, with our DFT code for their energies, our DFT code for the band edges and the permittivity, and pydefect 0.10.1 for the correction", "known_error": "Twenty donors' levels were 0.15 eV from measured ones on average, but the seven deeper than 0.1 eV were 0.4 off and the worst 1.4; formation energies were 0.5 eV off for Schottky and Frenkel pairs, nearly all in halides, and a like calculation of neutral oxygen vacancies was 0.8 eV off. All those tests but the oxygen vacancies' had VASP's energies for the supercells, and not our DFT code's. The cells weren't relaxed again in our DFT code, which would usually change the energies only slightly."}, "notes": ["Charges from +1 to −1 were calculated, in a supercell of 80 atoms whose images lie 10.5 Å apart. There, at one mean-value k-point, away from Γ, VASP relaxed nine defect structures with PBEsol, and then, with r²SCAN, the best at each charge that the defect held. A relaxation stops, often at its first step in the second functional, once it is predicted to gain under 4 meV more in the first or 8 meV in the second, and that gain is counted. One that runs out of steps may have up to 50 meV left. The size correction (after Kumagai and Oba) uses a static permittivity of 9.7 to 12.4 by axis.", "The remaining notes are on the crystal's structure and ground state.", "The gap in r²SCAN is typically 20 to 30% too narrow, by our tests."], "caution": "Some of these results are doubtful; see the notes after them.", "values": {"host_band_gap_eV": 4.14, "stable_charges": [1, 0], "further_charges_may_be_stable": true, "transition_levels": [{"charges": "+1/0", "above_valence_band_eV": null, "below_conduction_band_eV": null}], "formation_energy_with_fermi_level_at_valence_band_top_eV": {"+1": -3.04, "0": null, "-1": 5.67}, "formation_energy_with_fermi_level_in_mid_gap_eV": -0.97, "growth_for_these_energies": {"favours_the_defect": "most", "chemical_potentials_from_elements_at_0_K_eV": {"Sb": -0.47, "Sn": -1.31}, "in_equilibrium_with": ["the phases into which the crystal would decompose, in its place", "solid SnO₂ from the Materials Project", "solid Mg₄Sb₂O₉ from Alexandria", "solid MgSb₂O₄ from the Materials Project"]}, "unpaired_electrons": {"+1": 0, "0": 1}}, "structure": {"cell": {"a": 5.238, "c": 14.04}, "sites": [["Mg", "6a", 0, 0, 0], ["Sn", "6a", 0, 0, 0.2091], ["O", "18b", 0.0355, 0.3635, 0.2741]], "relaxed_in": "r²SCAN", "starting_structure": "a calculated one from the Alexandria database"}, "ground_state": {"method": "r²SCAN", "program": "our DFT code", "energy_above_hull_meV_per_atom": 6, "magnetic_order": "none"}, "notes_on_the_results": {"notes": ["Aligned by the mean electrostatic potential, HSE06's valence-band top lies 0.81 eV below r²SCAN's, and its conduction-band bottom 0.13 eV above r²SCAN's, whose gap is 3.20 eV with the supercell's settings. These values leave out spin–orbit coupling, which hardly changes the ground state's gap. Unless it is said below, a deep level stays put while those edges move, so its depth changes by that edge's shift.", "The formation energies and levels are from single points in our DFT code with r²SCAN, at the same k-point, on the structures that VASP relaxed: the perfect cell's and the defect's at charges of +1, 0 and −1, and also as the trapped electron distorts it. The elements' energies are our DFT code's too, as the chemical potentials are. The structures, the spins, the orbitals that decide which states count and the relaxation that follows a capture are VASP's. So are r²SCAN's own gap and band edges above.", "It isn't known whether the defect can turn negative.", "At a charge of +1, it has 6 O at 1.98 to 2.05 Å, where Sn had 6 O at 2.03 to 2.13 Å. At a charge of 0 the defect has the localised electron. 28% of its orbital is on one Sb, with 53% in all on six O nearby. The Sb's 6 bonds to O, of 1.98 to 2.05 Å, lengthen by 0.11 Å.", "These energies put the crystal 6 meV per atom above its competing phases of other formulas, which is within the functional's error, so it is taken as level with them, which narrows the chemical potentials' range or fixes them.", "The following capture's numbers are only for information, and aren't settled, since the energy of one of its two charges isn't. At a charge of 0 the defect can capture a hole from the valence-band top, which frees 3.85 eV. The atoms then move, by 1.6 amu^½ Å in mass-weighted distance, and give 1.25 eV to phonons, so the emission peaks at 2.60 eV. Of that relaxation, 0.34 eV is the correction for the cell's size, mostly for the ions' polarisation beyond it. The motion and its forces are only those within the cell. By the forces that set off that motion, the phonons' mean energy is 69 meV, and so the Huang–Rhys factor is 18. That makes the band 0.69 eV wide at half its height in the cold, and 0.74 eV at 300 K. The two states' parabolas cross 1.4 eV up, which is the classical barrier to capture without light. Any error in HSE06's gap passes into these energies.", "At a charge of 0 the electron is loosely trapped. In our tests such ones came out up to 1.1 eV deeper than in HSE06, so that charge's energy and levels aren't settled.", "These numbers aren't settled, and are only for information. With the Fermi level at the valence-band top, the formation energy came out at 0.81 eV at a charge of 0. A localised carrier's energy is from an orbital of the distorted cell without it, and moves with its band edge from r²SCAN to HSE06. Counted from the valence-band top, the runs put the level (+1/0) at 3.85 eV.", "O₂ is taken as no richer than at 1000 K and 1 bar, and all else is at 0 K. With the Fermi level less than 3.04 eV above the valence-band top its energy is below zero, so it would form until it had pushed the Fermi level back.", "Only the nearest neighbours are listed, so longer bonds may be left out. HSE06 often makes so wide a gap too narrow, by a few tenths of an eV or, in the widest, by over 2 eV, so levels may lie further from one edge or both than is given, and one just inside the true gap may be missed. The edges' error also passes into the formation energies of charged states, and of those with a shallow or localised carrier."]}, "run_times": {"this_property": ["Our DFT code, r²SCAN single point, 6 runs: from 7 s (10 atoms, 108 k-points) to 47 s (80 atoms, 1 k-point) on 4 vCPUs, summing to 2.9 min.", "Our DFT code, HSE06 single point with band energies (10 atoms, 4×4×4 k-mesh, bands at 2 k-points): 19 s on 16 vCPUs (AMD EPYC).", "Our DFT code, r²SCAN single point with band energies, 2 runs (10 atoms, 196 k-points): 7 s (bands at 18 k-points) and 9 s (bands at 4 k-points) on 4 vCPUs.", "Our DFT code, r²SCAN DFPT Γ-point phonons, permittivity and Born charges with their ground state (10 atoms, 108 k-points, further k-points of its own for the field's response): 22 s on 16 vCPUs (AMD EPYC).", "pydefect, finite-size charge corrections, 13 runs: 2 to 3 s each on 4 vCPUs, summing to 28 s.", "Its runs, timed or not, include those on the perfect crystal, and any on an element, but not those behind its hull of competing phases."]}}